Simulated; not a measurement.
{"formula": "Sr3Pd3Zn", "space_group": "Cmcm", "property": "surface energy and work function", "of": {"face": "(1 0 0)", "termination": "Sr3Pd3Zn, with Sr3Pd3Zn at 2.19 Å beneath it as cut"}, "method": {"name": "r²SCAN on a slab", "program": "dft", "known_error": "In our r²SCAN tests, work functions were 0.2 eV too low on average and up to 0.7 (37 faces of 16 crystals), and five elements' mean surface energies within 21% of measurement; compounds' are untested."}, "notes": ["The surface stress is rough: in our test on one face of a metal, it went from 0.8 to 1.9 N/m with the mesh and the thickness.", "The cut breaks 17.5 Sr–Pd (3.09 to 3.34 Å), 7.5 Sr–Sr (3.80 to 3.90 Å), 5.0 Pd–Zn (2.61 Å) and 5.0 Sr–Zn (3.57 Å) bonds per nm², for the two new faces together.", "The slab is bare and stoichiometric. A learned potential (PET-OMat) chose its cut and starting positions, from which r²SCAN relaxed it. A reconstruction may have been missed, and no other thickness was tried."], "caution": "The crystal's structure or ground state is in some doubt; see the notes after the results.", "values": {"surface_energy_J_per_m2": 0.81, "work_function_eV": 2.81, "tensile_surface_stress_averaged_over_directions_N_per_m": 0.9, "outer_atoms_move_out_from_slab_middle_A": {"Pd": {"least": -0.27, "greatest": -0.11}, "Sr": {"least": 0.05, "greatest": 0.17}, "Zn": -0.24}}, "structure": {"cell": {"a": 4.373, "b": 11.117, "c": 14.421}, "sites": [["Sr", "4c", 0, 0.0061, 0.25], ["Sr", "8f", 0, 0.2848, 0.1045], ["Pd", "4c", 0, 0.7028, 0.25], ["Pd", "8f", 0, 0.4289, 0.5824], ["Zn", "4a", 0, 0, 0]], "relaxed_in": "r²SCAN", "starting_structure": "a guess, made by putting other elements into another crystal's structure, and relaxing or resizing it with learned potentials", "slab": {"atoms": 70, "thickness_A": 10.9, "surface_cell": {"a": 11.12, "b": 14.42, "gamma": 90.0}}}, "ground_state": {"method": "r²SCAN", "program": "dft", "energy_above_hull_meV_per_atom": 0, "magnetic_order": "none"}, "notes_on_the_results": {"notes": ["The remaining notes are on the crystal's structure and ground state.", "Learned potentials relaxed some other structures of this formula and put them higher, and DFT didn't calculate them, so one may still be lower."]}, "run_times": {"this_property": ["The learned potential PET-OMat, first guess at the structure, which DFT may not use (14 atoms): 14 s on 4 vCPUs (AMD EPYC).", "The learned potential PET-OMat, screening and relaxations of candidate slabs, 3 runs (at most 112 atoms): from 31 s (1 face) to 4.8 min (14 faces) on 16 vCPUs, summing to 6.0 min.", "r²SCAN relaxation in a fixed cell, 4 runs (cell with vacuum, 4 steps): from 18 s (14 atoms, 81 k-points) to 64 s (70 atoms, 12 k-points) on 16 vCPUs (AMD EPYC), summing to 2.5 min.", "r²SCAN single point, 8 runs: from 22 s (14 atoms, 600 k-points) to 83 s (28 atoms, 350 k-points) on 16 vCPUs (AMD EPYC), summing to 5.5 min.", "Together these used 3.8 vCPU-hours.", "These runs were for 4 cuts of its faces together."]}}